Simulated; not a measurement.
{"formula": "Sr2PdSb2", "space_group": "C2/m", "property": "surface energy and work function", "of": {"face": "(0 0 1)", "termination": "Sb, with Sr at 0.46 Å beneath it as cut"}, "method": {"name": "r²SCAN+rVV10 on a slab", "program": "dft", "known_error": "In our r²SCAN tests, work functions were 0.2 eV too low on average and up to 0.7 (37 faces of 16 crystals), and five elements' mean surface energies within 21% of measurement; compounds' are untested."}, "notes": ["The surface stress is rough: in our test on one face of a metal, it went from 0.8 to 1.9 N/m with the mesh and the thickness.", "The cut breaks 14.5 Sr–Sb (3.50 Å), 7.3 Sr–Pd (3.48 Å) and 3.6 Sb–Sb (2.85 Å) bonds per nm², for the two new faces together.", "The slab is bare and stoichiometric. A learned potential (PET-OMat) chose its cut and starting positions, from which r²SCAN+rVV10 relaxed it. A reconstruction may have been missed, and no other thickness was tried.", "The values leave out spin–orbit coupling."], "values": {"surface_energy_J_per_m2": 0.73, "work_function_eV": 4.34, "tensile_surface_stress_averaged_over_directions_N_per_m": 1.4, "outer_atoms_move_out_from_slab_middle_A": {"Sb": 0.06}}, "structure": {"cell": {"a": 11.715, "b": 4.706, "c": 11.923, "beta": 117.06}, "sites": [["Sr", "4i", 0.0898, 0, 0.3993], ["Sr", "4i", 0.3003, 0, 0.8595], ["Pd", "4i", 0.4329, 0, 0.1868], ["Sb", "4i", 0.0388, 0, 0.9027], ["Sb", "4i", 0.3692, 0, 0.379]], "relaxed_in": "r²SCAN+rVV10", "starting_structure": "a calculated one from the Alexandria database", "slab": {"atoms": 10, "thickness_A": 10.6, "surface_cell": {"a": 4.71, "b": 6.31, "gamma": 68.1}}}, "ground_state": {"method": "r²SCAN+rVV10", "program": "dft", "energy_above_hull_meV_per_atom": 37, "magnetic_order": "none"}, "notes_on_the_results": {"notes": ["Another cut of this face gives 0.59 J/m²."]}, "run_times": {"this_property": ["The learned potential PET-OMat, first guess at the structure, which DFT may not use (10 atoms): 8 s on 4 vCPUs (Intel Xeon).", "The learned potential PET-OMat, screening and relaxations of candidate slabs, 3 runs (at most 112 atoms): from 28 s (1 face) to 3.6 min (15 faces) on 16 vCPUs (AMD EPYC), summing to 4.7 min.", "r²SCAN+rVV10 relaxation in a fixed cell, 4 runs (cell with vacuum): from 21 s (10 atoms, 64 k-points, 4 steps) to 2.0 min (30 atoms, 32 k-points, 5 steps) on 16 vCPUs (Intel Xeon), summing to 4.9 min.", "r²SCAN+rVV10 single point, 7 runs: from 20 s (10 atoms, 144 k-points, cell with vacuum) to 2.6 min (50 atoms, 25 k-points, cell with vacuum) on 16 vCPUs (Intel Xeon), summing to 10 min.", "Together these used 5.3 vCPU-hours.", "These runs were for 4 cuts of its faces together."]}}